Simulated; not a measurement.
{"formula": "CsRe3Se4Br2", "space_group": "P2_1/c", "property": "orbital make-up of the electronic states", "method": {"name": "r²SCAN+rVV10, with Löwdin's projections of the states", "program": "our DFT code", "known_error": "In our tests on 61 crystals, our DFT code and VASP agreed within 0.05 eV on a centre and 1 point on a share nine times in ten, but another choice of orbitals often changes a share by 10 to 60% of itself, and typically moves a centre by 0.1 eV, or by 0.3 for an early metal's d and 0.7 for a metal's p."}, "notes": ["Our DFT code projects the states on free atoms' orbitals, made orthogonal by Löwdin's method, and our own script averages over energy, so counts and shares are approximate.", "A shell's centre is the mean energy of the middle 80% of its filled states, over all its element's atoms, and its marks are the means around their 10% and 90% points. Its count includes its share of the bonds, so a formally empty shell has one too.", "Energies are from the valence-band top, and states are counted down to −12 eV, or −17 for Cs 5p, Se 4p and Br 4p. A shell may have gaps between its marks, so its centre is a mean and needn't be a level. Weight in a distant band can pull a mark far out, and the centre too.", "The shares of the highest filled and the lowest empty state are means over any states that are degenerate with them. Those within 0.3 eV can differ, since a flatter band nearby can outweigh that state.", "The rest of the states lies in shells that aren't named, such as most elements' outer s, or in no orbital, as between the atoms. Most metals' empty p shells aren't projected on, so their neighbours' counts and shares take in part of that weight.", "The empty d shell of Cs isn't projected on, so the other atoms' shares take in part of that weight.", "These states are calculated without spin–orbit coupling, which would split Br 4p, Cs 5p, Re 5d and Se 4p.", "The remaining notes are on the crystal's structure and ground state.", "The gap in r²SCAN+rVV10 is typically 20 to 30% too narrow, by our tests."], "values": {"filled_shells": {"Cs 5p": {"electrons_per_atom": 6.0, "centre_eV": -7.78, "lower_mark_eV": -7.9, "upper_mark_eV": -7.6}, "Re 5d": {"electrons_per_atom": 5.6, "centre_eV": -2.97, "lower_mark_eV": null, "upper_mark_eV": -0.6}, "Se 4p": {"electrons_per_atom": 4.4, "centre_eV": -2.88, "lower_mark_eV": null, "upper_mark_eV": -0.6}, "Br 4p": {"electrons_per_atom": 5.5, "centre_eV": -2.13, "lower_mark_eV": -3.8, "upper_mark_eV": -0.6}}, "shares_within_0.3_eV_of_the_valence_band_top_percent": {"Re 5d": 46, "Se 4p": 38, "Br 4p": 12, "the rest": 3}, "shares_within_0.3_eV_of_the_conduction_band_bottom_percent": {"Re 5d": 72, "Se 4p": 17, "Br 4p": 3, "the rest": 8}, "shares_of_the_highest_filled_state_percent": {"Re 5d": 47, "Se 4p": 42, "Br 4p": 8, "the rest": 3}, "shares_of_the_lowest_empty_state_percent": {"Re 5d": 71, "Se 4p": 18, "Br 4p": 2, "the rest": 9}}, "structure": {"cell": {"a": 6.573, "b": 18.624, "c": 9.945, "beta": 115.35}, "sites": [["Cs", "4e", 0.042, 0.1892, 0.0477], ["Re", "4e", 0.1438, 0.58, 0.1115], ["Re", "4e", 0.174, 0.0609, 0.6541], ["Re", "4e", 0.2115, 0.0046, 0.4261], ["Se", "4e", 0.1045, 0.522, 0.3307], ["Se", "4e", 0.1785, 0.6288, 0.8844], ["Se", "4e", 0.237, 0.1383, 0.466], ["Se", "4e", 0.4835, 0.0149, 0.2966], ["Br", "4e", 0.3305, 0.695, 0.2549], ["Br", "4e", 0.4081, 0.147, 0.8636]], "relaxed_in": "r²SCAN+rVV10", "starting_structure": "a measured one from the Crystallography Open Database"}, "ground_state": {"method": "r²SCAN+rVV10", "program": "our DFT code", "energy_above_hull_meV_per_atom": 0, "magnetic_order": "none"}, "notes_on_the_results": {"notes": ["Part of Re 5d lies far down, among the s bands, which pull its lower mark down to −5.5 eV, so that isn't given as a value.", "Part of Se 4p lies far down, among the s bands, which pull its lower mark down to −5.5 eV, so that isn't given as a value.", "The highest energy at which Cs 5p holds most of the states is −7.62 eV, and the next band begins 0.90 eV above that."]}, "run_times": {"this_property": ["Our DFT code, r²SCAN+rVV10 single point with density of states (40 atoms, 36 k-points, 189-point k-mesh for the density of states): 5.1 min on 16 vCPUs (AMD EPYC)."]}}